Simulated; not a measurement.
{"formula": "C4H14N16O2", "space_group": "P-1", "property": "relaxed structure and formation energy", "method": {"name": "r²SCAN+rVV10", "program": "dft", "known_error": "On molecular and organic crystals with hydrogen in our tests, none with a Hubbard U, it put 14 formation energies 0.1 eV per atom below their measured enthalpies, and made volumes 5% too small, on average. Its competing phases and elements may have used any of our builds. Put on one zero, their energies agreed within 0.13 meV per atom in nine of ten, but about one magnetic run in fifty ended in another state."}, "notes": ["The hull is built from a list of measured and predicted phases of these elements, in the same method. Most of those were relaxed by a learned potential and then loosely by DFT, which in a few left the potential's cell as it was.", "The formation energy leaves out zero-point energy, which matters with so much hydrogen, and in our tests those of compounds rich in N–H bonds lay 0.06 to 0.19 eV per atom below their measured enthalpies.", "The cohesive energy is relative to free atoms, and not to free molecules.", "An organic compound can lie far above the hull and still keep, since its bonds change only over high barriers.", "The groups are judged by their atoms' distances, and leave out bonds to metals.", "A label such as C1 counts that element's sites, in the structure's order.", "The formation energy is relative to graphite, H₂ molecules, O₂ molecules and N₂ molecules.", "Our list of phases has no other structure of this formula, so none was compared.", "In a crystal of molecules, the gap in r²SCAN+rVV10 was typically 35 to 45% narrower than by G₀W₀ in our tests."], "caution": "Some of these results are doubtful; see the notes after them.", "values": {"formation_energy_eV_per_atom": -0.093, "energy_above_hull_meV_per_atom": 263, "cohesive_energy_eV_per_atom": 4.15, "band_gap_eV": 3.57, "gap_is_direct": true, "least_direct_gap_eV": 3.57, "density_g_per_cm3": 1.72, "volume_Å3_per_atom": 8.55, "magnetic_order": "none", "covalent_groups_of_non_metals_per_formula_unit": {"C2N8O2": 1, "CH7N4": 2}, "dimensions_of_bonding": 0, "is_polar": false, "nearest_neighbours_Å": {"H–N": 1.01, "O–N": 1.28, "C–N": 1.32, "N–N": 1.33}, "neighbours": {"C1": "2 N at 1.33 and 1.34 Å and 1 C at 1.44 Å", "C2": "3 N (1 at 1.32, 1 at 1.33 and 1 at 1.35 Å)", "H1": "1 N at 1.02 Å, facing 1 N at 2.47 Å (N–H···N 172°)", "H2, H3 and H6": "1 N at 1.02 Å, facing 1 N at 1.88 to 2.00 Å (N–H···N 171 to 174°)", "H4 and H7": "1 N at 1.02 to 1.03 Å, facing 1 O at 1.92 to 1.98 Å (N–H···O 160 to 172°)", "H5": "1 N at 1.01 Å, facing 1 N at 2.13 Å (N–H···N 140°)", "O": "1 N at 1.28 Å", "N1 and N3": "1 N at 1.33 Å and 1 C at 1.33 to 1.34 Å (N–N–C 102 to 106°)", "N2": "1 O at 1.28 Å and 2 N at 1.33 Å", "N4": "2 N at 1.33 Å (106° apart)", "N5 and N7": "2 H at 1.01 to 1.02 Å (118 to 120° apart) and 1 C at 1.32 to 1.33 Å", "N6": "2 H at 1.02 Å (107° apart) and 1 N at 1.40 Å", "N8": "1 H at 1.03 Å, 1 C at 1.35 Å and 1 N at 1.40 Å (C–N–N 119°)"}, "lowest_mixture_of_other_formulas": [{"formula": "C3H6N6", "space_group": "P2_1/c", "share_of_atoms": 0.417, "formation_energy_eV_per_atom": -0.23}, {"formula": "NH4CH2O2N", "space_group": "Ibam", "share_of_atoms": 0.306, "formation_energy_eV_per_atom": -0.731, "structure_is_from": "the Materials Project"}, {"formula": "N2", "space_group": "P4_2/mnm", "share_of_atoms": 0.204, "formation_energy_eV_per_atom": -0.047, "structure_is_from": "the Materials Project"}, {"formula": "NH3", "space_group": "P2_13", "share_of_atoms": 0.074, "formation_energy_eV_per_atom": -0.365, "structure_is_from": "the Materials Project"}], "energy_above_that_mixture_meV_per_atom": 263}, "structure": {"cell": {"a": 3.484, "b": 8.163, "c": 11.191, "alpha": 102.34, "beta": 98, "gamma": 87.76}, "sites": [["C", "2i", 0.0375, 0.0779, 0.044], ["C", "2i", 0.4481, 0.252, 0.706], ["H", "2i", 0.0851, 0.7677, 0.5021], ["H", "2i", 0.2493, 0.0344, 0.7368], ["H", "2i", 0.3367, 0.2865, 0.8841], ["H", "2i", 0.3118, 0.5549, 0.3481], ["H", "2i", 0.3942, 0.022, 0.5922], ["H", "2i", 0.5369, 0.459, 0.843], ["H", "2i", 0.5173, 0.7131, 0.5609], ["O", "2i", 0.0592, 0.3416, 0.3153], ["N", "2i", -0.031, 0.1035, 0.1619], ["N", "2i", 0.0796, 0.2619, 0.2051], ["N", "2i", 0.1807, 0.2126, 0.0175], ["N", "2i", 0.2072, 0.3302, 0.1207], ["N", "2i", 0.4249, 0.3411, 0.8183], ["N", "2i", 0.3717, 0.7678, 0.4935], ["N", "2i", 0.335, 0.0933, 0.6735], ["N", "2i", 0.431, 0.672, 0.3774]], "relaxed_in": "r²SCAN+rVV10", "before_relaxation": {"source": "a calculated one from the Materials Cloud three-dimensional crystals database, as copied in the data set Massive Atomic Diversity", "space_group": "P-1", "cell": {"a": 3.703, "b": 8.729, "c": 11.255, "alpha": 103.95, "beta": 97.28, "gamma": 101.96}, "sites": [["C", "2i", 0.068, 0.0774, 0.0465], ["C", "2i", 0.4232, 0.2367, 0.702], ["H", "2i", 0.0789, 0.732, 0.4803], ["H", "2i", 0.2516, 0.0157, 0.7357], ["H", "2i", 0.3234, 0.2715, 0.8812], ["H", "2i", 0.3797, 0.5578, 0.3539], ["H", "2i", 0.416, 0.0104, 0.5935], ["H", "2i", 0.4442, 0.4495, 0.8302], ["H", "2i", 0.4895, 0.7364, 0.5647], ["O", "2i", 0.2018, 0.3386, 0.3263], ["N", "2i", 0.0083, 0.1041, 0.1644], ["N", "2i", 0.1853, 0.2603, 0.2136], ["N", "2i", 0.2693, 0.2111, 0.0257], ["N", "2i", 0.3445, 0.327, 0.1325], ["N", "2i", 0.3608, 0.3237, 0.8084], ["N", "2i", 0.3665, 0.7691, 0.4896], ["N", "2i", 0.3729, 0.0767, 0.677], ["N", "2i", 0.4746, 0.6845, 0.3831]]}}, "notes_on_the_results": {"notes": ["DFT reaches this structure both by itself and after a learned potential has taken the relaxation's first steps. No distortion of lower symmetry was looked for, except any that an order of spins or orbitals brings, so the crystal may be unstable against one.", "The crystal's relaxation moved far from the starting structure.", "The strongest bonds, judged by their lengths, form separate C₂O₂N₈ and CH₇N₄ groups, and the shortest contact between those is H–N at 1.88 Å. Between atoms other than H it is N–N at 2.90 Å.", "No moments survive from a start with parallel spins.", "The band gap is direct, at Γ. The valence bands are as high at the zone-boundary point k = (0, 0.5, −0.5), to within 0.01 eV. The conduction bands are as low at the zone-boundary point k = (0, 0, 0.5), to within 0.01 eV. Here k is in the reciprocal axes of the conventional cell."]}, "run_times": {"relaxation_and_ground_state": ["The learned potential PET-MAD, first guess at the structure, which DFT may not use (36 atoms): 22 s on 4 vCPUs (Intel Xeon).", "r²SCAN+rVV10 single point, 2 runs (36 atoms, 32 k-points, spin-polarised): 5 s each on 16 vCPUs (AMD EPYC).", "r²SCAN+rVV10 relaxation, 5 runs (36 atoms): from 5 s (36 k-points, 2 steps) to 29 s (132 k-points, 2 steps) on 16 vCPUs, summing to 86 s.", "r²SCAN+rVV10 single point with band energies, 2 runs (36 atoms, 36 k-points): 6 s (bands at 52 k-points) and 7 s (bands at 140 k-points) on 16 vCPUs.", "Together these used 31 vCPU-minutes."]}}